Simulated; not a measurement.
{"formula": "ZnAl", "space_group": "R-3m", "property": "plasma frequency and Fermi velocity", "method": {"name": "r²SCAN", "program": "The DFT code and BoltzTraP2 26.3.1", "known_error": "In our tests on 28 metals, its plasma frequencies missed the measured ones by 13% in the median and were mostly too high, most of all in the magnets Fe and FeSn, at 1.7 and 2.6 times the measured."}, "notes": ["BoltzTraP2 interpolated the bands from 1064 irreducible k-points. The sums over the Fermi surface are at 300 K, without spin–orbit coupling. The plasma frequency is Drude's, unscreened. All electrons are taken to have one mean free path λ, which isn't calculated. Correlations that make electrons heavier are left out."], "caution": "The crystal's structure or ground state is in some doubt; see the notes after the results.", "structure": {"cell": {"a": 2.806, "c": 26.819}, "sites": [["Zn", "6c", 0, 0, 0.1263], ["Al", "6c", 0, 0, 0.3762]], "relaxed_in": "r²SCAN", "starting_structure": "a calculated one from the Alexandria database"}, "values": {"plasma_frequency_eV": 10.23, "rms_fermi_velocity_1e5_m_per_s": 14.3, "resistivity_times_mean_free_path_1e-16_ohm_m2": 7.18, "lowest_plasma_frequency_eV": 9.81, "highest_plasma_frequency_eV": 11.03, "resistivity_times_mean_free_path_along_best_axis_1e-16_ohm_m2": 6.42, "resistivity_times_mean_free_path_along_worst_axis_1e-16_ohm_m2": 7.64}, "ground_state": {"method": "r²SCAN", "program": "dft", "energy_above_hull_meV_per_atom": 24, "magnetic_order": "none"}, "notes_on_the_results": {"notes": ["The plasma frequency is 9.81 eV in the ab plane and 11.03 along c, with a root mean square of 10.23. On their own k-mesh, these sums have 0.30 states per eV and atom at the Fermi level.", "The resistivity times λ is 7.64 × 10⁻¹⁶ Ω m² in the ab plane and 6.42 along c, with a harmonic mean of 7.18.", "The remaining notes are on the crystal's structure and ground state.", "Learned potentials relaxed some other structures of this formula and put them higher, and DFT didn't calculate them, so one may still be lower."]}, "run_times": {"this_property": ["r²SCAN single point with band energies, 4 runs (4 atoms, 784 k-points): from 8 s (bands at 140 k-points) to 12 s (bands at 320 k-points) on 4 vCPUs (AMD EPYC), summing to 40 s.", "r²SCAN single point with band energies (4 atoms, 784 k-points, bands at 1,064 k-points): 7 s on 16 vCPUs (AMD EPYC).", "BoltzTraP2, band interpolation and Boltzmann transport, 3 runs (4 atoms, 5 bands): from 9 s (140 irreducible k-points) to 12 s (1,064 irreducible k-points) on 4 vCPUs (AMD EPYC), summing to 31 s.", "Together these used 6.6 vCPU-minutes."]}}